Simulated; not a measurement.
{"formula": "K2TlTe2", "space_group": "Ibam", "property": "electric field gradients and quadrupole couplings", "method": {"name": "r²SCAN+rVV10", "program": "dft", "known_error": "In our tests on 74 crystals, 83 quadrupole couplings of various elements lay typically 10% from the measured ones, and within 25% four times in five, though small ones can be far off."}, "notes": ["The gradients are for atoms at rest. Vzz is the tensor's principal value of largest size. A coupling is the size of eQVzz/h, for the isotope's tabulated quadrupole moment Q (Stone, IAEA, INDC(NDS)-0833, 2021).", "Spin–orbit coupling is left out, which can move the gradients at and beside Tl and Te. In our tests it moved some heavy elements' by next to nothing, and Bi's in Bi₂Se₃ by over half.", "We haven't compared a gradient at Tl with measurement, so the known error doesn't cover it."], "caution": "Some of these results are doubtful; see the notes after them.", "structure": {"cell": {"a": 7.683, "b": 14.293, "c": 7.262}, "sites": [["K", "8j", 0.1818, 0.3632, 0], ["Tl", "4a", 0, 0, 0.25], ["Te", "8j", 0.2268, 0.1212, 0]], "relaxed_in": "r²SCAN+rVV10", "starting_structure": "a calculated one from the Alexandria database"}, "values": {"sites": {"K": {"Vzz_1e21_V_per_m2": -0.77, "asymmetry": 0.74, "Vzz_axis": "towards a neighbouring Te", "isotope": "39K", "quadrupole_coupling_size_MHz": 1.12, "highest_NQR_line_MHz": 0.608}, "Tl": {"Vzz_1e21_V_per_m2": -1.61, "asymmetry": 0.27}, "Te": {"Vzz_1e21_V_per_m2": 37.0, "asymmetry": 0.57}}}, "ground_state": {"method": "r²SCAN+rVV10", "program": "dft", "energy_above_hull_meV_per_atom": 65, "magnetic_order": "none"}, "notes_on_the_results": {"notes": ["At Tl and Te, a coarser mesh of k-points may change the gradient by up to a quarter, or by 0.04 × 10²¹ V/m² where it is small."]}, "run_times": {"this_property": ["r²SCAN+rVV10 single point with electric field gradients, 2 runs (10 atoms): 22 s (576 k-points) and 42 s (1,024 k-points) on 16 vCPUs (Intel Xeon)."]}}